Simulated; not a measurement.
{"formula": "Na2LiInBr4", "space_group": "Cmcm", "property": "refractive index and optical absorption", "method": {"name": "r²SCAN+rVV10 by independent particles, moved to HSE06's gap, without excitons, local fields, phonons or spin–orbit coupling", "program": "dft", "known_error": "In our tests on 54 crystals with direct gaps over 1.2 eV, it missed the refractive index measured below the gap by 3% on average, while Abbe numbers were about a quarter too high, and absorption near the edge was often only half the measured."}, "notes": ["The onsets rest on HSE06's gap, which is too narrow in such halides, and leave out excitons, which lower a real edge and so take back part of that error. In our tests on five, that gap lay from 1.5 eV under the measured edge of absorption to 0.3 above it.", "Coordinates of k are in the reciprocal axes of the conventional cell.", "The remaining notes are on the crystal's structure and ground state.", "The gap of a halide in r²SCAN+rVV10 is typically 25 to 35% too narrow, by our tests."], "structure": {"cell": {"a": 4.229, "b": 14.342, "c": 14.5}, "sites": [["Na", "8f", 0, 0.3727, 0.0505], ["Li", "4c", 0, 0.8436, 0.25], ["In", "4c", 0, 0.119, 0.25], ["Br", "4a", 0, 0, 0], ["Br", "4c", 0, 0.436, 0.25], ["Br", "8f", 0, 0.2627, 0.6167]], "relaxed_in": "r²SCAN+rVV10", "starting_structure": "a calculated one from the Alexandria database"}, "values": {"refractive_index_at_long_wavelengths": 1.89, "electronic_permittivity": 3.56, "refractive_index_at_589_nm": 1.95, "refractive_index_at_589_nm_by_polarisation": {"along a": 1.96, "along b": 1.96, "along c": 1.93}, "birefringence_at_long_wavelengths": 0.024, "birefringence_at_589_nm": 0.026, "abbe_number": 19, "onset_of_direct_absorption_at_1_per_μm_eV": 4.26, "onset_above_band_gap_eV": 0.04, "onset_of_direct_absorption_at_10_per_μm_eV": 4.44, "direct_absorption_at_589_nm_per_μm": 0, "efficiency_of_an_ideal_solar_cell_0.5_μm_thick_by_direct_absorption_percent": 0.0}, "ground_state": {"method": "r²SCAN+rVV10", "program": "dft", "energy_above_hull_meV_per_atom": 40, "magnetic_order": "none"}, "notes_on_the_results": {"notes": ["Every transition is moved up by 0.47 eV, which makes the least direct gap 4.26 eV, as in HSE06. The band gap in HSE06 is 4.22 eV, and without phonons nothing is absorbed between the two.", "The transition across r²SCAN+rVV10's least direct gap, at a point near k = (0, 1, 0.33), is allowed: its Kane energy 2|p|²/m is 2.09 eV, as a mean over polarisations (0.00 along a, 4.4 along b and 1.8 along c). That is summed over the 2 transitions within about 0.03 eV of the lowest. Another strong transition lies only 0.11 eV higher, and isn't counted.", "Some polarisation reaches 1 per μm at 4.26 eV, and at 4.57 eV all of them do, a spread of 0.30 eV. By axis, it is first reached at 4.57 eV along a, 4.26 eV along b and 4.27 eV along c.", "Up to 11 eV, the mean ε₂, smoothed by 0.1 eV, has peaks of 3.9 at 4.8 eV, 4.8 at 5.7 eV and 4.4 at 9.0 eV."]}, "run_times": {"this_property": ["HSE06 single point with band energies (16 atoms, 12 k-points, bands at 4 k-points): 15 s on 16 vCPUs (Intel Xeon).", "r²SCAN+rVV10 single point with independent-particle optics (16 atoms, 48 k-points, 24-point k-mesh for the optics, 141 bands, k·p interpolation between the k-points): 2.8 min on 4 vCPUs (Intel Xeon).", "r²SCAN+rVV10 single point with independent-particle optics (16 atoms, 48 k-points, 1 k-point for the optics, 39 empty bands): 79 s on 4 vCPUs (Intel Xeon).", "Together these used 21 vCPU-minutes."]}}